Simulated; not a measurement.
{"formula": "Zn4BeS5", "space_group": "I-4m2", "property": "second-order optical susceptibility", "method": {"name": "r²SCAN perturbation theory to third order, for the electrons at low frequency with the ions held", "program": "The DFT code, with our own scripts for the figures over directions", "known_error": "In our tests on 17 crystals with gaps over 1.5 eV in r²SCAN, a main entry was typically 15% from the one measured with infrared light and at worst 3 times it, in NaNO₂, and small entries were far rougher."}, "notes": ["The response has local fields but no excitons, and keeps r²SCAN's own gap, which is about 3.1 eV on its k-mesh, though a mesh can miss the band edges.", "d is half of χ⁽²⁾, in Voigt's notation with x, y and z along a, b and c. Symmetry, and Kleinman's at low frequency, gives the entries that aren't listed, and all change sign in the inverted crystal.", "A powder's d is Kurtz and Perry's root mean square over orientations, which ignores phase matching. The largest d is a size, without its sign.", "Miller's ratio is the powder's d over the cube of the mean linear susceptibility.", "The remaining notes are on the crystal's structure and ground state.", "The gap in r²SCAN is typically 20 to 30% too narrow, by our tests."], "values": {"powder_d_pm_per_V": 6.48, "largest_d_with_pump_and_harmonic_polarised_alike_pm_per_V": 8.86, "light_polarised_for_that_d": "at θ = 55° from z and φ = 0° from x", "d_pm_per_V": {"d31": -7.67}, "refractive_indices_for_light_polarised": {"across c": 2.306, "along c": 2.319}, "miller_ratio_pm_per_V": 0.079}, "structure": {"cell": {"a": 3.726, "c": 26.625}, "sites": [["Zn", "4e", 0, 0, 0.1981], ["Zn", "4e", 0, 0, 0.4057], ["Be", "2a", 0, 0, 0], ["S", "2c", 0, 0.5, 0.25], ["S", "4f", 0, 0.5, 0.042], ["S", "4f", 0, 0.5, 0.6462]], "relaxed_in": "r²SCAN", "starting_structure": "a calculated one, made by putting other elements into a structure from the Materials Project or the Crystallography Open Database and relaxing it with the learned potential PET-OMat"}, "ground_state": {"method": "r²SCAN", "program": "dft", "energy_above_hull_meV_per_atom": 22, "magnetic_order": "none"}, "run_times": {"this_property": ["r²SCAN DFPT Raman tensors and χ⁽²⁾ with their ground state (10 atoms, 25 k-points, 200-point k-mesh for the density and further k-points of its own for the field's response): 71 s on 16 vCPUs (AMD EPYC)."]}}